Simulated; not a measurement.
{"formula": "Sc3HfZr4", "space_group": "Pmm2", "property": "orbital make-up of the electronic states", "method": {"name": "r²SCAN, with Löwdin's projections of the states", "program": "our DFT code", "known_error": "In our tests on 61 crystals, our DFT code and VASP agreed within 0.05 eV on a centre and 1 point on a share nine times in ten, but another choice of orbitals often changes a share by 10 to 60% of itself, and typically moves a centre by 0.1 eV, or by 0.3 for an early metal's d and 0.7 for a metal's p."}, "notes": ["Our DFT code projects the states on free atoms' orbitals, made orthogonal by Löwdin's method, and our own script averages over energy, so counts and shares are approximate.", "A shell's centre is the mean energy of the middle 80% of its filled states, over all its element's atoms, and its marks are the means around their 10% and 90% points. Its count includes its share of the bonds, so a formally empty shell has one too.", "Energies are from the Fermi level, and states are counted down to −17 eV. A shell may have gaps between its marks, so its centre is a mean and needn't be a level. Weight in a distant band can pull a mark far out, and the centre too.", "Densities of states are of both spins, and are converged to about 5%, except beside narrow peaks and in dips. Those at the Fermi level are averaged over about 0.1 eV, so beside a steep edge they take in its tail.", "The rest of the states lies in shells that aren't named, such as most elements' outer s, or in no orbital, as between the atoms. Most metals' empty p shells aren't projected on, so their neighbours' counts and shares take in part of that weight.", "The d shell of Sc is wide enough to take in part of the neighbours' states, so its weight in the filled states and at the Fermi level can be too high.", "These states are calculated without spin–orbit coupling, which would split Hf 5d."], "structure": {"cell": {"a": 3.196, "b": 4.973, "c": 11.786}, "sites": [["Sc", "1a", 0, 0, 0], ["Sc", "1b", 0, 0.5, 0.1308], ["Sc", "1c", 0.5, 0, 0.5018], ["Hf", "1d", 0.5, 0.5, 0.6306], ["Zr", "1a", 0, 0, 0.7415], ["Zr", "1b", 0, 0.5, 0.3915], ["Zr", "1c", 0.5, 0, 0.2426], ["Zr", "1d", 0.5, 0.5, 0.8825]], "relaxed_in": "r²SCAN", "starting_structure": "a calculated one from the Alexandria database"}, "values": {"filled_shells": {"Sc 3d": {"electrons_per_atom": 1.9, "centre_eV": -1.01, "lower_mark_eV": -2.3, "upper_mark_eV": -0.2}, "Hf 5d": {"electrons_per_atom": 3.2, "centre_eV": -1.34, "lower_mark_eV": -2.6, "upper_mark_eV": -0.3}, "Zr 4d": {"electrons_per_atom": 3.1, "centre_eV": -1.21, "lower_mark_eV": -2.5, "upper_mark_eV": -0.3}}, "states_at_the_fermi_level_per_eV_per_atom": 1.1, "mean_states_per_eV_per_atom_in_ranges_from_the_fermi_level": {"−1.5 to 0 eV": 1.28, "−0.3 to 0 eV": 1.3, "0 to 0.3 eV": 0.99, "0 to 1.5 eV": 1.28}, "shares_at_the_fermi_level_percent": {"Zr 4d": 48, "Sc 3d": 28, "Hf 5d": 9, "the rest": 16}, "states_at_the_fermi_level_per_eV_per_atom_of_its_element": {"Sc 3d": 0.81, "Hf 5d": 0.76, "Zr 4d": 1.06}}, "ground_state": {"method": "r²SCAN", "program": "our DFT code", "energy_above_hull_meV_per_atom": 75, "magnetic_order": "none"}, "notes_on_the_results": {"notes": ["Within 1.5 eV of the Fermi level the density of states, per eV and atom and averaged over about 0.1 eV, is highest (2.02) at the upper end of that range. Within 1.5 eV of the Fermi level it is lowest (0.95) at +0.15 eV."]}, "run_times": {"this_property": ["Our DFT code, r²SCAN single point with density of states (8 atoms, 231 k-points, 1,638-point k-mesh for the density of states): 66 s on 16 vCPUs (Intel Xeon)."]}}